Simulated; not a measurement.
{"formula": "BaNb2F12", "space_group": "P1", "property": "electric field gradients and quadrupole couplings", "method": {"name": "r²SCAN", "program": "dft", "known_error": "In our tests on 74 crystals, 83 quadrupole couplings of various elements lay typically 10% from the measured ones, and within 25% four times in five, though small ones can be far off."}, "notes": ["The gradients are for atoms at rest. Vzz is the tensor's principal value of largest size. A coupling is the size of eQVzz/h, for the isotope's tabulated quadrupole moment Q (Stone, IAEA, INDC(NDS)-0833, 2021). A site's number counts its element's sites in the structure's order.", "The remaining notes are on the crystal's structure and ground state.", "The gap of a halide in r²SCAN is typically 25 to 35% too narrow, by our tests."], "caution": "The crystal's structure or ground state is in some doubt; see the notes after the results.", "values": {"sites": {"Ba": {"Vzz_1e21_V_per_m2": 4.03, "asymmetry": 0.19, "isotope": "137Ba", "quadrupole_coupling_size_MHz": 23.0, "highest_NQR_line_MHz": 11.6}, "Nb1": {"Vzz_1e21_V_per_m2": 10.1, "asymmetry": 0.22, "Vzz_axis": "at 83° to its shortest bond (to F)", "isotope": "93Nb", "quadrupole_coupling_size_MHz": 78.3, "highest_NQR_line_MHz": 13.0}, "Nb2": {"Vzz_1e21_V_per_m2": 9.03, "asymmetry": 0.41, "Vzz_axis": "towards a neighbouring F", "isotope": "93Nb", "quadrupole_coupling_size_MHz": 69.9, "highest_NQR_line_MHz": 11.5}, "F1": {"Vzz_1e21_V_per_m2": 2.68, "asymmetry": 0.16}, "F2": {"Vzz_1e21_V_per_m2": 5.22, "asymmetry": 0.31}, "F3": {"Vzz_1e21_V_per_m2": 6.54, "asymmetry": 0.23}, "F4": {"Vzz_1e21_V_per_m2": 4.58, "asymmetry": 0.72}, "F5": {"Vzz_1e21_V_per_m2": 8.04, "asymmetry": 0.42}, "F6": {"Vzz_1e21_V_per_m2": 5.58, "asymmetry": 0.43}, "F7": {"Vzz_1e21_V_per_m2": 9.96, "asymmetry": 0.19}, "F8": {"Vzz_1e21_V_per_m2": 7.25, "asymmetry": 0.21}, "F9": {"Vzz_1e21_V_per_m2": 3.16, "asymmetry": 0.17}, "F10": {"Vzz_1e21_V_per_m2": 6.17, "asymmetry": 0.38}, "F11": {"Vzz_1e21_V_per_m2": 5.36, "asymmetry": 0.48}, "F12": {"Vzz_1e21_V_per_m2": 7.93, "asymmetry": 0.38}}}, "structure": {"cell": {"a": 5.683, "b": 5.68, "c": 8.769, "alpha": 79.09, "beta": 85.63, "gamma": 62.79}, "sites": [["Ba", "1a", 0, 0, 0], ["Nb", "1a", 0.3573, 0.2681, 0.2209], ["Nb", "1a", 0.3333, 0.4605, 0.6364], ["F", "1a", 0.0032, 0.7093, 0.5547], ["F", "1a", 0.124, 0.1261, 0.2978], ["F", "1a", 0.2249, 0.6231, 0.261], ["F", "1a", 0.6496, 0.1953, 0.751], ["F", "1a", 0.4478, 1.0128, 0.0743], ["F", "1a", 0.279, 0.6889, 0.7812], ["F", "1a", 0.3731, 0.2385, 0.4745], ["F", "1a", 0.547, 0.4095, 0.0618], ["F", "1a", 0.5361, 0.5908, 0.5058], ["F", "1a", 0.7065, 0.0223, 0.2833], ["F", "1a", 1.1684, 0.2578, 0.7583], ["F", "1a", 1.0705, 0.4709, 0.0599]], "relaxed_in": "r²SCAN", "starting_structure": "a calculated one from the Open Quantum Materials Database"}, "ground_state": {"method": "r²SCAN", "program": "dft", "energy_above_hull_meV_per_atom": 26, "magnetic_order": "none"}, "notes_on_the_results": {"notes": ["By Löwdin's projections, Nb1's d orbitals hold 2.65 electrons, and dxy + dx²−y² − (dxz + dyz)/2 − dz² is +0.07, with z along the axis of Vzz; Nb2's d orbitals hold 2.64 electrons, and dxy + dx²−y² − (dxz + dyz)/2 − dz² is +0.06, with z along the axis of Vzz. These counts move charge from anions to cations, so they compare only between sites with like neighbours, and to about 0.03 electron. A positive imbalance makes Vzz more positive, but uneven p orbitals, which aren't counted, often outweigh it.", "The remaining notes are on the crystal's structure and ground state.", "The crystal's relaxation moved far from the starting structure."]}, "run_times": {"this_property": ["r²SCAN single point with electric field gradients (15 atoms, 168 k-points): 14 s on 16 vCPUs (AMD EPYC).", "r²SCAN single point (15 atoms, 168 k-points): 22 s on 16 vCPUs (AMD EPYC).", "Together these used 9.6 vCPU-minutes."]}}